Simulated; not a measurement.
{"formula": "WMoS4", "space_group": "Cmm2", "property": "point defect", "of": {"defect": "Ni on W's site"}, "method": {"name": "HSE06 supercell at one k-point, with the atoms held where r²SCAN+rVV10 left them after a search in PBEsol, and corrected for its size, with a higher spin's energy counted from its closed shell's by a second code", "program": "VASP 6.6.1, with our DFT code for the band gap and the permittivities, our DFT code for the energy of a higher spin against its closed shell, and pydefect 0.10.1 for the correction", "known_error": "Twelve levels of V to Ni in five semiconductors, none an oxide or halide, lay 0.2 eV too near the valence band on average and up to 0.75. None of those checks against measurement had a state whose energy was counted from its closed shell's by a second code, as one is here."}, "notes": ["Charges from +2 to −4 were calculated, in a supercell of 48 atoms whose images lie 9.6 Å apart. There, at one mean-value k-point, away from Γ, VASP relaxed 35 defect structures with PBEsol, and then, with r²SCAN+rVV10, the best at each charge that the defect held. A relaxation stops, often at its first step in the second functional, once it is predicted to gain under 4 meV more in the first or 8 meV in the second, and that gain is counted. One that runs out of steps may have up to 50 meV left. The size correction (after Kumagai and Oba) uses a static permittivity of 5.3 to 14.0 by axis.", "Where Ni has a partly filled d or f shell, its levels are less sure, since its structures and spins are r²SCAN's, and a hybrid too can misplace such a shell.", "Only the nearest neighbours are listed, so longer bonds may be left out."], "caution": "The crystal's structure or ground state is in some doubt; see the notes after the results.", "structure": {"cell": {"a": 3.179, "b": 12.644, "c": 5.488}, "sites": [["W", "2a", 0, 0, 0], ["Mo", "2b", 0, 0.5, 0.4978], ["S", "4e", 0, 0.1233, 0.3318], ["S", "4e", 0, 0.3769, 0.833]], "relaxed_in": "r²SCAN+rVV10", "starting_structure": "a calculated one from the Open Quantum Materials Database"}, "values": {"host_band_gap_eV": 1.53, "stable_charges": null, "transition_levels": [{"charges": "+1/0", "above_valence_band_eV": null, "below_conduction_band_eV": null}, {"charges": "0/-1", "above_valence_band_eV": 0.57, "below_conduction_band_eV": 0.96}, {"charges": "-1/-2", "above_valence_band_eV": 1.05, "below_conduction_band_eV": 0.49}]}, "ground_state": {"method": "r²SCAN+rVV10", "program": "our DFT code", "energy_above_hull_meV_per_atom": 3, "magnetic_order": "none"}, "notes_on_the_results": {"notes": ["VASP then ran HSE06 on six of the defect's structures and on the perfect cell, with the atoms held. Those are the states that were stable in r²SCAN or might become so, and the hybrid hasn't tested any other charge. The valence-band top is the perfect cell's highest level, moved by r²SCAN's step from its k-point to the true top, and the gap of 1.5 eV is HSE06's by our DFT code. These values leave out spin–orbit coupling, which narrows the ground state's gap by 0.05 eV.", "The level (0/−1) lies 0.57 eV above the valence-band top and 0.96 eV below the conduction-band bottom. (−1/−2) lies 1.05 eV above the valence-band top and 0.49 eV below the conduction-band bottom.", "At a charge of −2, with two unpaired electrons and 62% of the atoms' spin on three Mo and one Ni, it has 5 S at 2.19 to 2.55 Å, where W had 6 S at 2.40 Å (of which 1 S is now 3.23 Å away), and lies 0.6 Å off the site. At a charge of −1, with one unpaired electron and 69% of the atoms' spin on three Mo, it has 5 S at 2.20 to 2.37 Å, where W had 6 S at 2.40 Å (of which 1 S is now 3.26 Å away), and lies 0.6 Å off the site. At a charge of 0, with two unpaired electrons and 67% of the atoms' spin on three Mo, it has 5 S at 2.19 to 2.39 Å, where W had 6 S at 2.40 Å (of which 1 S is now 3.23 Å away), and lies 0.6 Å off the site. At a charge of +1, with one unpaired electron and 61% of the atoms' spin on two Mo, it has 5 S at 2.19 to 2.39 Å, where W had 6 S at 2.40 Å (of which 1 S is now 3.26 Å away), and lies 0.6 Å off the site.", "Where a closed shell's last filled and first empty orbitals lay close in energy and were at least partly localised, our DFT code relaxed it in r²SCAN+rVV10 both without spin and as a triplet. For the charge of +2, where they lay 0.36 eV apart, the triplet puts a hole into the valence band, and so isn't counted as a state of the defect; its total energy is 0.17 eV higher than the closed shell's. For the charge of −2, where they lay 0.41 eV apart, the triplet lies 0.07 eV higher than the closed shell. So the spin at −2 is unsure in r²SCAN+rVV10. Our DFT code then ran HSE06 on both spins, each held at its own structure in r²SCAN+rVV10. The higher spin's energy is VASP's for the closed shell plus our DFT code's difference, and its atoms' spins are our DFT code's, by Hirshfeld's partition. In HSE06 the triplet at +2 puts a carrier into a band. At the closed shell's structure instead, the triplet puts a carrier into a band. In HSE06 the triplet at −2 is 0.04 eV lower than the closed shell, and takes its place. That is too near for HSE06 to settle the spin. No state with opposed spins and no net moment was sought.", "With two or more holes, this defect may have a lower structure than the search found, since the atoms around it can then bond or move in more ways than were tried. So the values that this is likeliest to change aren't given, and the others are for the structures that were found.", "The remaining notes are on the crystal's structure and ground state.", "At its size, the gap in r²SCAN+rVV10 is typically 20 to 40% too narrow, by our tests, and can be under half the real one."]}, "run_times": {"this_property": ["Our DFT code, r²SCAN single point, 2 runs (6 atoms): 5 s (120 k-points) and 9 s (360 k-points) on 4 vCPUs (AMD EPYC).", "Our DFT code, r²SCAN single point with band energies, 4 runs (6 atoms): from 6 s (120 k-points, bands at 35 k-points) to 8 s (162 k-points, bands at 4 k-points) on 4 vCPUs (AMD EPYC), summing to 30 s.", "Our DFT code, HSE06 single point with band energies (6 atoms, 162 k-points, bands at 3 k-points): 60 s on 16 vCPUs (AMD EPYC).", "Our DFT code, r²SCAN DFPT Γ-point phonons, permittivity and Born charges with their ground state (6 atoms, 160 k-points, further k-points of its own for the field's response): 25 s on 16 vCPUs (AMD EPYC).", "pydefect, finite-size charge corrections, 54 runs: 2 to 4 s each on 4 vCPUs, summing to 2.6 min.", "Our DFT code, r²SCAN+rVV10 relaxation of a supercell's atoms, to compare its spins, 4 runs (48 atoms, 1 k-point): from 41 s (1 step) to 5.3 min (spin-polarised, 4 steps) on 4 vCPUs (Intel Xeon), summing to 11 min.", "Our DFT code, HSE06 single point of a supercell, to compare its spins, 5 runs (48 atoms, 1 k-point): from 52 s to 6.5 min (spin-polarised) on 4 vCPUs (Intel Xeon), summing to 14 min.", "Its runs, timed or not, include those on the perfect crystal, and the semilocal search for the defect's structures."]}}